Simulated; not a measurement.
{"formula": "Mg2HfIn3", "space_group": "Cmmm", "property": "Bader charges", "method": {"name": "r²SCAN, with Bader's analysis of the density", "program": "our DFT code", "known_error": "In our tests on over 100 crystals, our DFT code's and VASP's mean charges of an element differed by 0.01 e in the median, and by about 0.3 e at most, in perchlorates, where our DFT code's match a calculation with all the electrons."}, "notes": ["Sites are numbered by element in the order of the structure's list, and are given only where an element's atoms differ by 0.05 e or more.", "A Bader charge is not an oxidation state: in a salt it's usually smaller, and in an alloy it also counts how the atoms share the space.", "Our own script averages the atoms' charges, and gives any maximum of the density on a bond between two like atoms of a non-metal or metalloid to those atoms.", "Electrons between the atoms, as in an electride, count as an atom's unless the density has a maximum there.", "The values leave out spin–orbit coupling."], "values": {"mean_charges_e": {"Mg": 1.49, "Hf": 0.66, "In": -1.21}, "charges_of_unlike_sites_e": {"In1": -1.02, "In2": -1.31}, "mean_basin_volumes_Å3": {"Mg": 7.0, "Hf": 21.6, "In": 31.1}}, "structure": {"cell": {"a": 4.427, "b": 13.495, "c": 4.315}, "sites": [["Mg", "4i", 0, 0.333, 0], ["Hf", "2a", 0, 0, 0], ["In", "2c", 0.5, 0, 0.5], ["In", "4j", 0, 0.1662, 0.5]], "relaxed_in": "r²SCAN", "starting_structure": "a calculated one from the Alexandria database"}, "ground_state": {"method": "r²SCAN", "program": "our DFT code", "energy_above_hull_meV_per_atom": 8, "magnetic_order": "none"}, "run_times": {"this_property": ["Our DFT code, r²SCAN single point with Bader charges (6 atoms, 672 k-points): 28 s on 4 vCPUs (AMD EPYC)."]}}